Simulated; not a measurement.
{"material": "amorphous Mg₀.₆B₀.₄O₁.₂ on Si", "family": "amorphous insulators on silicon, germanium and other cubic channels", "design": {"channel": "Si", "host": "Mg", "guest": "B", "share": 0.4, "nitrogen": 0}, "what": "one cell of amorphous Mg₀.₆B₀.₄O₁.₂", "formula": "Mg36B24O72", "method": "Quenched from the melt with the learned potential PET-MAD, which also gave the vibrations, and relaxed with its cell in r²SCAN (our DFT code). The gap with vibrations is from one snapshot, so its difference from the gap at rest is noisy. A gap is at Γ. It passes over one filled level for every 20 anions, and up to as many empty ones that are spread over fewer than ten atoms. The optical permittivity is from r²SCAN in VASP.", "check_against_measurements": {"summary": "This method failed its check, against internal photoemission from one group on 12 channels and photoemission from seven groups on silicon. Between channels, a change in the insulator's conduction edge over the channel's valence edge was 0.68 eV off (root mean square), where 0.5 was allowed and predicting no change gives 0.70. A change of insulator was 0.69 eV off for electrons, against 0.64, and 0.87 for holes, against 0.92. Without silica, both were about twice as far off as predicting no change. Against internal photoemission, the conduction edges of insulators other than silica lay 0.5 eV too low on silicon, on average, and 0.5 eV too high on germanium. Barriers for holes were 0.7 eV too high on average, and Al₂O₃'s and HfO₂'s on silicon 0.9 to 2.3 eV too high. Nine of the alloy channels weren't compared, SiGe among them. The channel's gap, which the barrier for electrons subtracts, is unchecked, as are the density, the permittivity and the bonds.", "properties": {}}, "caveats": ["By our own rule, a cell is partly crystallised if its cations' strongest Bragg peak is over half a perfect crystal's. Glassy ones have 0.15 to 0.4 of it, and some lie between.", "The hybrid's gaps of these glasses can miss those of real films by about 2 eV either way. Silica's is 9.9 eV against a measured 8.9 (Afanas'ev and Stesmans, 2000)."], "quench_ps": 15.0, "partly_crystallised": false, "density_g_cm3": 2.555, "optical_permittivity_zz": 2.504, "gap_ev": {"r2scan": 4.345, "hse06": 5.446, "dielectric_dependent_pbe0": 7.673, "dielectric_dependent_pbe0_with_vibrations": 7.541}, "cations": {"B": {"anions_around": 3.042, "median_bond_angstrom": 1.375}, "Mg": {"anions_around": 4.944, "median_bond_angstrom": 2.047}}, "largest_force_left_ev_angstrom": 0.051, "structure_from_learned_potential": {"lattice_angstrom": [[11.464, 0.0, 0.0], [0.0, 11.464, 0.0], [0.0, 0.0, 11.464]], "sites_fractional": [["Mg", 0.5641, 0.7977, 0.1374], ["O", 0.194, 0.1798, 0.5002], ["Mg", 0.9342, 0.4755, 0.4953], ["Mg", 0.9497, 0.7227, 0.9721], ["O", 0.3183, 0.4188, 0.4982], ["O", 0.644, 0.6657, 0.5587], ["B", 0.9435, 0.6896, 0.5215], ["O", 0.7843, 0.3493, 0.1109], ["O", 0.9882, 0.9055, 0.2808], ["O", 0.7183, 0.8861, 0.2061], ["Mg", 0.2816, 0.4404, 0.1504], ["Mg", 0.5537, 0.5025, 0.7808], ["B", 0.7554, 0.6421, 0.0776], ["O", 0.1672, 0.0035, 0.6103], ["O", 0.1002, 0.7897, 0.8139], ["O", 0.4737, 0.678, 0.029], ["Mg", 0.6602, 0.8698, 0.5538], ["B", 0.6492, 0.7449, 0.9089], ["O", 0.7216, 0.4659, 0.7109], ["O", 0.4475, 0.0592, 0.2503], ["Mg", 0.0759, 0.861, 0.662], ["Mg", 0.3092, 0.1334, 0.7878], ["Mg", 0.7495, 0.6582, 0.7043], ["O", 0.5581, 0.4849, 0.3753], ["Mg", 0.3651, 0.1438, 0.4823], ["Mg", 0.711, 0.6013, 0.414], ["B", 0.8503, 0.8443, 0.7555], ["O", 0.1917, 0.9178, 0.2719], ["O", 0.5632, 0.1368, 0.0963], ["O", 0.4145, 0.5349, 0.8958], ["Mg", 0.5331, 0.4996, 0.0257], ["Mg", 0.3093, 0.6678, 0.6901], ["O", 0.6928, 0.539, 0.092], ["O", 0.082, 0.0153, 0.4247], ["Mg", 0.4095, 0.8271, 0.4445], ["O", 0.3079, 0.3268, 0.7252], ["O", 0.3397, 0.9723, 0.4991], ["O", 0.916, 0.9471, 0.7658], ["O", 0.8858, 0.1138, 0.1258], ["Mg", 0.0342, 0.9485, 0.8929], ["O", 0.7576, 0.452, 0.5018], ["O", 0.0599, 0.3296, 0.7361], ["O", 0.0258, 0.5705, 0.9262], ["O", 0.5035, 0.3763, 0.6637], ["O", 0.8744, 0.2755, 0.8089], ["Mg", 0.0444, 0.6253, 0.7641], ["B", 0.9423, 0.3252, 0.7255], ["Mg", 0.8377, 0.1026, 0.8181], ["O", 0.9739, 0.107, 0.9314], ["O", 0.6502, 0.7086, 0.2858], ["Mg", 0.9231, 0.5785, 0.2559], ["B", 0.4202, 0.6527, 0.9272], ["B", 0.5092, 0.0446, 0.1495], ["O", 0.0898, 0.4299, 0.4676], ["B", 0.0925, 0.9494, 0.3245], ["B", 0.2606, 0.9274, 0.5741], ["Mg", 0.4826, 0.6456, 0.3095], ["O", 0.3672, 0.7357, 0.8527], ["O", 0.6388, 0.6497, 0.8406], ["Mg", 0.4678, 0.492, 0.5338], ["O", 0.871, 0.7435, 0.8197], ["Mg", 0.9017, 0.924, 0.4355], ["O", 0.6934, 0.2038, 0.6542], ["O", 0.6787, 0.1367, 0.8778], ["O", 0.0283, 0.4457, 0.2679], ["B", 0.8148, 0.1708, 0.4207], ["B", 0.7526, 0.4505, 0.1585], ["O", 0.4222, 0.184, 0.6422], ["O", 0.8887, 0.3719, 0.6267], ["O", 0.9765, 0.8777, 0.0367], ["B", 0.3099, 0.3611, 0.3971], ["B", 0.6712, 0.141, 0.5555], ["O", 0.7797, 0.483, 0.2706], ["B", 0.5202, 0.6887, 0.58], ["B", 0.4127, 0.3017, 0.6738], ["O", 0.2001, 0.0185, 0.8763], ["O", 0.5788, 0.342, 0.2297], ["O", 0.4457, 0.6636, 0.4733], ["O", 0.7025, 0.7346, 0.0218], ["O", 0.1947, 0.5467, 0.7233], ["O", 0.9043, 0.6363, 0.4173], ["Mg", 0.1844, 0.3997, 0.6169], ["Mg", 0.3458, 0.9247, 0.1967], ["O", 0.8671, 0.6514, 0.113], ["Mg", 0.662, 0.2536, 0.0229], ["O", 0.496, 0.9441, 0.0857], ["B", 0.2443, 0.0092, 0.9855], ["B", 0.9598, 0.1534, 0.043], ["O", 0.4494, 0.0238, 0.817], ["Mg", 0.1044, 0.8403, 0.1413], ["Mg", 0.4767, 0.8569, 0.7746], ["Mg", 0.9237, 0.2878, 0.2013], ["O", 0.2002, 0.4933, 0.0118], ["B", 0.5247, 0.4389, 0.269], ["O", 0.5036, 0.8147, 0.6069], ["O", 0.6159, 0.0365, 0.5675], ["B", 0.7773, 0.4263, 0.6162], ["B", 0.7077, 0.8168, 0.3017], ["O", 0.2423, 0.904, 0.0442], ["B", 0.1464, 0.0768, 0.5068], ["Mg", 0.8699, 0.9468, 0.1532], ["B", 0.1184, 0.5791, 0.0005], ["O", 0.7676, 0.8341, 0.6735], ["O", 0.2512, 0.8158, 0.6104], ["O", 0.3817, 0.2727, 0.3662], ["O", 0.9395, 0.6152, 0.6171], ["Mg", 0.4508, 0.2262, 0.2161], ["Mg", 0.269, 0.441, 0.8529], ["O", 0.8613, 0.0797, 0.4724], ["Mg", 0.7048, 0.3493, 0.3662], ["O", 0.134, 0.687, 0.0576], ["O", 0.4295, 0.7999, 0.2728], ["O", 0.2907, 0.1011, 0.0485], ["O", 0.7499, 0.8457, 0.4091], ["O", 0.6916, 0.1932, 0.4459], ["Mg", 0.6987, 0.3069, 0.7943], ["O", 0.6008, 0.3788, 0.9187], ["O", 0.8577, 0.2573, 0.3518], ["O", 0.2251, 0.3999, 0.312], ["B", 0.2872, 0.2207, 0.0223], ["O", 0.6113, 0.854, 0.8827], ["O", 0.4453, 0.5013, 0.2006], ["B", 0.1104, 0.426, 0.352], ["Mg", 0.5696, 0.016, 0.9453], ["Mg", 0.2217, 0.78, 0.9284], ["O", 0.983, 0.8007, 0.5295], ["O", 0.341, 0.2918, 0.0996], ["Mg", 0.5617, 0.1072, 0.7202], ["Mg", 0.0636, 0.2619, 0.8984], ["O", 0.4695, 0.6097, 0.6662], ["O", 0.0226, 0.2539, 0.0647], ["O", 0.2397, 0.2568, 0.9194]]}, "structure_after_r2scan": {"lattice_angstrom": [[11.744, -0.123, -0.124], [-0.123, 11.153, -0.158], [-0.124, -0.158, 11.349]], "sites_fractional": [["Mg", 0.5631, 0.8021, 0.1396], ["O", 0.1933, 0.1848, 0.4965], ["Mg", 0.9211, 0.4341, 0.4573], ["Mg", 0.9538, 0.7193, 0.9711], ["O", 0.3157, 0.4251, 0.4948], ["O", 0.6408, 0.6723, 0.5646], ["B", 0.9465, 0.6786, 0.539], ["O", 0.7845, 0.3517, 0.1187], ["O", 0.9967, 0.8905, 0.293], ["O", 0.7265, 0.8967, 0.2166], ["Mg", 0.2825, 0.456, 0.1448], ["Mg", 0.5591, 0.4979, 0.7801], ["B", 0.7525, 0.6503, 0.0785], ["O", 0.1844, 0.018, 0.63], ["O", 0.092, 0.7721, 0.8245], ["O", 0.4738, 0.6749, 0.032], ["Mg", 0.6701, 0.8591, 0.5515], ["B", 0.6482, 0.7488, 0.91], ["O", 0.7247, 0.4567, 0.713], ["O", 0.4394, 0.0699, 0.2478], ["Mg", 0.0849, 0.8605, 0.6788], ["Mg", 0.2899, 0.1251, 0.7803], ["Mg", 0.7577, 0.6582, 0.7118], ["O", 0.5561, 0.4857, 0.3789], ["Mg", 0.3539, 0.1433, 0.4403], ["Mg", 0.7204, 0.6151, 0.4209], ["B", 0.8565, 0.8524, 0.759], ["O", 0.1947, 0.9242, 0.2819], ["O", 0.5465, 0.1456, 0.0877], ["O", 0.4172, 0.526, 0.8928], ["Mg", 0.5354, 0.4962, 0.0239], ["Mg", 0.3076, 0.6573, 0.6915], ["O", 0.6927, 0.5422, 0.0931], ["O", 0.0882, 0.9998, 0.4483], ["Mg", 0.4253, 0.8401, 0.4463], ["O", 0.3158, 0.2988, 0.7167], ["O", 0.3348, 0.9708, 0.5016], ["O", 0.9321, 0.9526, 0.7666], ["O", 0.914, 0.1201, 0.1456], ["Mg", 0.0345, 0.9498, 0.9051], ["O", 0.753, 0.4579, 0.5027], ["O", 0.0552, 0.3213, 0.7232], ["O", 0.0196, 0.554, 0.9261], ["O", 0.498, 0.379, 0.6578], ["O", 0.8766, 0.27, 0.8005], ["Mg", 0.0519, 0.6003, 0.7619], ["B", 0.9397, 0.3162, 0.7127], ["Mg", 0.8449, 0.0985, 0.8335], ["O", 0.9822, 0.1125, 0.9428], ["O", 0.6453, 0.7134, 0.2824], ["Mg", 0.9222, 0.5973, 0.2614], ["B", 0.4174, 0.6458, 0.9303], ["B", 0.499, 0.0507, 0.1443], ["O", 0.0869, 0.4259, 0.4663], ["B", 0.0976, 0.9413, 0.3395], ["B", 0.2672, 0.9307, 0.5876], ["Mg", 0.4859, 0.6491, 0.3122], ["O", 0.3593, 0.7289, 0.8602], ["O", 0.6434, 0.6475, 0.8422], ["Mg", 0.4675, 0.4962, 0.533], ["O", 0.857, 0.7611, 0.8366], ["Mg", 0.9123, 0.9155, 0.4509], ["O", 0.6721, 0.1694, 0.6571], ["O", 0.7006, 0.136, 0.9029], ["O", 0.0187, 0.4572, 0.2725], ["B", 0.8243, 0.1802, 0.423], ["B", 0.7528, 0.458, 0.1626], ["O", 0.4293, 0.1864, 0.5891], ["O", 0.883, 0.3615, 0.615], ["O", 0.9808, 0.8798, 0.0459], ["B", 0.3015, 0.3779, 0.3859], ["B", 0.6687, 0.1286, 0.5429], ["O", 0.7788, 0.4953, 0.2764], ["B", 0.5204, 0.6974, 0.5854], ["B", 0.4156, 0.292, 0.6527], ["O", 0.2, 0.0021, 0.8781], ["O", 0.577, 0.345, 0.2246], ["O", 0.4475, 0.6715, 0.4762], ["O", 0.6967, 0.7435, 0.0267], ["O", 0.2001, 0.529, 0.7217], ["O", 0.9099, 0.6244, 0.4316], ["Mg", 0.1836, 0.3773, 0.6068], ["Mg", 0.3437, 0.9229, 0.2006], ["O", 0.8631, 0.6604, 0.1133], ["Mg", 0.6635, 0.2568, 0.0276], ["O", 0.4904, 0.9447, 0.0824], ["B", 0.2419, 0.0053, 0.99], ["B", 0.9742, 0.1641, 0.0549], ["O", 0.4417, 0.026, 0.8002], ["Mg", 0.104, 0.8391, 0.1496], ["Mg", 0.466, 0.8474, 0.7806], ["Mg", 0.9263, 0.2994, 0.2061], ["O", 0.2025, 0.496, 0.0006], ["B", 0.5226, 0.4415, 0.2694], ["O", 0.5099, 0.8298, 0.612], ["O", 0.6144, 0.0211, 0.5183], ["B", 0.7792, 0.4263, 0.6146], ["B", 0.7146, 0.8174, 0.3031], ["O", 0.2413, 0.9015, 0.0537], ["B", 0.1533, 0.0785, 0.5204], ["Mg", 0.8793, 0.9498, 0.1646], ["B", 0.1129, 0.5714, 0.9993], ["O", 0.7818, 0.8433, 0.6682], ["O", 0.2576, 0.8216, 0.6346], ["O", 0.3627, 0.2871, 0.3405], ["O", 0.9277, 0.6149, 0.6395], ["Mg", 0.4401, 0.2383, 0.1963], ["Mg", 0.2766, 0.4261, 0.8468], ["O", 0.8719, 0.0811, 0.4557], ["Mg", 0.6959, 0.3554, 0.3664], ["O", 0.1236, 0.6809, 0.0642], ["O", 0.4331, 0.8053, 0.2753], ["O", 0.2827, 0.1079, 0.0485], ["O", 0.7674, 0.8243, 0.4123], ["O", 0.7066, 0.2007, 0.451], ["Mg", 0.6955, 0.2883, 0.7932], ["O", 0.602, 0.3745, 0.9159], ["O", 0.8653, 0.2793, 0.3645], ["O", 0.2181, 0.4287, 0.3062], ["B", 0.277, 0.2269, 0.0116], ["O", 0.6041, 0.856, 0.8811], ["O", 0.445, 0.5041, 0.2018], ["B", 0.1067, 0.4389, 0.3514], ["Mg", 0.5687, 0.0264, 0.9347], ["Mg", 0.2178, 0.7732, 0.9337], ["O", 0.996, 0.7912, 0.544], ["O", 0.3373, 0.3077, 0.0798], ["Mg", 0.5234, 0.0664, 0.6589], ["Mg", 0.0501, 0.2804, 0.8978], ["O", 0.4697, 0.6202, 0.6718], ["O", 0.0248, 0.2763, 0.0689], ["O", 0.2225, 0.2531, 0.9089]]}, "run_times": ["r²SCAN and HSE06 on the channel's crystal in our DFT code (8 atoms): 26 s on 16 vCPUs (Intel Xeon).", "melt, quench and vibrations of the glass with PET-MAD, 6 runs (132 atoms): 3,853 to 4,611 s each on 4 vCPUs (AMD EPYC).", "r²SCAN relaxation of the glass in our DFT code, 6 runs (132 atoms): 146 to 517 s each on 16 vCPUs (AMD EPYC, Intel Xeon).", "levels of the glass in our DFT code, once with HSE06 and twice with dielectric-dependent PBE0, 6 runs (132 atoms): 343 to 592 s each on 16 vCPUs (Intel Xeon).", "melt and quench of the insulator on the channel with PET-MAD, 10 runs (247 atoms): 493 to 1,513 s each on 16 vCPUs (AMD EPYC, Intel Xeon).", "r²SCAN relaxation of the stack in our DFT code, 10 runs (247 atoms): 98 to 249 s each on 16 vCPUs (AMD EPYC, Intel Xeon)."]}